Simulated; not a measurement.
{"formula": "ZrTe3", "space_group": "P2_1/m", "property": "electron–phonon coupling and superconductivity", "method": {"name": "Harmonic phonons and their coupling to the electrons by linear response in PBEsol, with spin–orbit coupling, and then the isotropic Eliashberg equations, with an assumed μ* of 0.13, the conventional value (arXiv:cond-mat/9604124), which we take at the phonons' root mean square energy", "program": "dft", "known_error": "In our tests on 11 heavy superconductors it gave 0.4 to 3.4 times the measured transition temperatures, and typically 0.8 times."}, "notes": ["The mesh of phonons stands for a supercell 13 Å wide. The electrons' smearing of 0.4 eV, with which the phonons were calculated, can hide a weak charge-density wave. For the sums over the Fermi surface, the phonons and their coupling were interpolated onto a much denser mesh.", "The anisotropic transition temperature is from equations that let the gap vary over the Fermi surface, and follow the density of states away from the Fermi level.", "A transition temperature of zero means that none was found down to 0.1 K.", "It's in PBEsol since the DFT code's linear response in r²SCAN doesn't take spin–orbit coupling."], "caution": "Some of these results are doubtful; see the notes after them.", "structure": {"cell": {"a": 5.902, "b": 3.944, "c": 10.241, "beta": 97.89}, "sites": [["Zr", "2e", 0.2104, 0.25, 0.3332], ["Te", "2e", 0.0706, 0.25, 0.83], ["Te", "2e", 0.5941, 0.25, 0.8366], ["Te", "2e", 0.7365, 0.25, 0.4466]], "relaxed_in": "r²SCAN+rVV10", "starting_structure": "a measured one from the Crystallography Open Database"}, "values": {"electron_phonon_coupling_lambda": 0.36, "lambda_by_the_element_that_moves": {"Zr": 0.07, "Te": 0.3}, "three_lowest_branches_share_of_lambda_percent": 23, "most_strongly_coupled_share_of_the_zone_that_gives_half_of_lambda_percent": 27, "superconducting_temperature_K": 0.0, "superconducting_temperature_at_other_mu_star_K": {"0.10": 0.24, "0.16": 0}, "superconducting_temperature_anisotropic_K": 0.14, "sommerfeld_coefficient_with_phonon_enhancement_mJ_per_K2_per_mol_of_formula_units": 3.7, "states_of_both_spins_at_fermi_level_per_eV_per_atom": 0.29, "plasma_energy_eV": 3.7, "root_mean_square_fermi_speed_1e6_m_per_s": 0.72, "coupling_weighted_logarithmic_mean_phonon_energy_meV": 11, "coupling_weighted_root_mean_square_phonon_energy_meV": 14, "lambda_times_mean_square_phonon_energy_meV2": 69, "phonon_energy_below_which_half_of_lambda_lies_meV": 11, "highest_phonon_energy_meV": 27}, "measured": ["Measured: superconducting temperature 2 K (monoclinic).", "Measured: superconducting temperature 5.2 K (polycrystal, filamentary superconductivity)."], "ground_state": {"method": "r²SCAN+rVV10", "program": "dft", "energy_above_hull_meV_per_atom": 0, "magnetic_order": "none"}, "notes_on_the_results": {"notes": ["The values aren't for the structure given, but for the one to which it relaxes again in PBEsol without dispersion forces or spin–orbit coupling, where its volume is 4.6% smaller.", "With an eighth of the points on the mesh for the Fermi surface, λ comes out 4% lower. The full mesh's density of states is within 3% of the converged one. There were 2 runs, in which the phonons' mesh, the k-points and the Fermi surface's mesh stood for supercells of the following widths. At 12, 35 and 92 Å, the softest phonons depended much on their interpolation, and λ was 0.36. The run at 13, 27 and 107 Å gave this result. At q = (0, 0, 0.5), q = (0, 0.5, 0.5), q = (0.5, 0, 0), q = (0.5, 0, −0.5), q = (0.5, 0.5, 0) and q = (0.5, 0.5, −0.5) in the reciprocal axes of the cell that is given, where a distortion would double the primitive cell, the phonons are merely interpolated, so an instability there could be missed. Plainly interpolated, some phonons would be imaginary, and only their correction on a finer mesh of k-points makes them real, so λ is rougher than usual."]}, "run_times": {"this_property": ["PBEsol single point (8 atoms, 40 k-points): 9 s on 4 vCPUs (AMD EPYC).", "PBEsol relaxation, 2 runs (8 atoms): 14 s (168 k-points, 8 steps) and 18 s (392 k-points, 6 steps) on 16 vCPUs (AMD EPYC).", "PBEsol+SOC DFPT electron–phonon coupling with its ground state, Boltzmann resistivity and Eliashberg equations, 2 runs (8 atoms): 3.9 h (96 k-points, 12-point q-mesh, 6,144-point fine k- and q-mesh) and 4.5 h (243 k-points, 9-point q-mesh, 4,608-point fine k- and q-mesh) on 60 vCPUs (AMD EPYC).", "Together these used 500 vCPU-hours."]}}